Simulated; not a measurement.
{"formula": "K2MgCl3F", "space_group": "Immm", "property": "refractive index and optical absorption", "method": {"name": "r²SCAN by independent particles, moved to HSE06's gap, without excitons, local fields, phonons or spin–orbit coupling", "program": "dft", "known_error": "In our tests on 54 crystals with direct gaps over 1.2 eV, it missed the refractive index measured below the gap by 3% on average, while Abbe numbers were about a quarter too high, and absorption near the edge was often only half the measured."}, "notes": ["The onsets rest on HSE06's gap, which is too narrow in such halides, and leave out excitons, which lower a real edge and so take back part of that error. In our tests on five, that gap lay from 1.5 eV under the measured edge of absorption to 0.3 above it.", "The remaining notes are on the crystal's structure and ground state.", "The gap of a halide in r²SCAN is typically 25 to 35% too narrow, by our tests."], "structure": {"cell": {"a": 3.945, "b": 5.024, "c": 16.225}, "sites": [["K", "4i", 0, 0, 0.3514], ["Mg", "2a", 0, 0, 0], ["Cl", "2d", 0.5, 0, 0.5], ["Cl", "4i", 0, 0, 0.1583], ["F", "2b", 0, 0.5, 0.5]], "relaxed_in": "r²SCAN", "starting_structure": "a calculated one from the Alexandria database"}, "values": {"refractive_index_at_long_wavelengths": 1.59, "electronic_permittivity": 2.52, "refractive_index_at_589_nm": 1.6, "refractive_index_at_589_nm_by_polarisation": {"along a": 1.57, "along b": 1.62, "along c": 1.61}, "birefringence_at_long_wavelengths": 0.041, "birefringence_at_589_nm": 0.044, "abbe_number": 56, "onset_of_direct_absorption_at_1_per_μm_eV": 6.97, "onset_above_band_gap_eV": 0.32, "onset_of_direct_absorption_at_10_per_μm_eV": 7.63, "direct_absorption_at_589_nm_per_μm": 0, "efficiency_of_an_ideal_solar_cell_0.5_μm_thick_by_direct_absorption_percent": 0.0}, "ground_state": {"method": "r²SCAN", "program": "dft", "energy_above_hull_meV_per_atom": 37, "magnetic_order": "none"}, "notes_on_the_results": {"notes": ["Every transition is moved up by 0.65 eV, which makes the least direct gap 6.65 eV, as in HSE06. That is also its band gap.", "The transition across r²SCAN's least direct gap, at Γ, is allowed: its Kane energy 2|p|²/m is 1.16 eV, as a mean over polarisations (3.5 along a, 0.00 along b and 0.00 along c).", "Direct absorption that is under 1 per μm, but can still matter in a thick piece, begins at the least direct gap of 6.65 eV.", "Some polarisation reaches 1 per μm at 6.69 eV, and at 7.04 eV all of them do, a spread of 0.35 eV. By axis, it is first reached at 6.69 eV along a, 7.03 eV along b and 7.04 eV along c.", "Up to 14 eV, the mean ε₂, smoothed by 0.1 eV, has peaks of 3.4 at 9.3 eV and 4.1 at 11.3 eV."]}, "run_times": {"this_property": ["HSE06 single point with band energies (7 atoms, 40 k-points, bands at 4 k-points): 10 s on 16 vCPUs (Intel Xeon).", "r²SCAN single point with independent-particle optics (7 atoms, 144 k-points, 61 bands, k·p interpolation between the k-points): 35 s on 4 vCPUs (Intel Xeon).", "r²SCAN single point with independent-particle optics (7 atoms, 144 k-points, 1 k-point for the optics, 20 empty bands): 10 s on 4 vCPUs (Intel Xeon).", "Together these used 5.7 vCPU-minutes."]}}